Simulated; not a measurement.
{"title": "Next cycle's ligand exchange, on α-cristobalite SiO₂(101) with 4.9 single silanols per nm²: first TaCl₅ binds at O–H and loses Cl as HCl; then H₂O replaces the grafted group's Cl with OH, releasing HCl (four times); and in this step ZnEt₂ binds at the grafted group's O–H and loses Et as C₂H₆", "sort": "next cycle's ligand exchange", "process": "Steps of this sort occur in a precursor's half-cycle of atomic layer deposition. These molecules and this surface are one of many combinations that were calculated for comparison, and need not be a working process.", "equation": "Ta–O–H* + ZnEt₂ → Ta–O–ZnEt* + C₂H₆", "notation": "A star marks what is bound to the surface. The atoms before a grafted atom count the surface's hydrogens that its ligands have taken, and it may be bonded to more. Et is ethyl.", "surface": "α-cristobalite SiO₂(101) with 4.9 single silanols per nm², carrying the product of O–H* + TaCl₅ → O–TaCl₄* + HCl, and then of O–TaCl₄* + H₂O → O–TaCl₃(OH)* + HCl, and then of O–TaCl₃(OH)* + H₂O → O–TaCl₂(OH)₂* + HCl, and then of O–TaCl₂(OH)₂* + H₂O → O–TaCl(OH)₃* + HCl, and then of O–TaCl(OH)₃* + H₂O → O–Ta(OH)₄* + HCl. Its Ta atom is bonded to one O and one OH of the face's own", "molecules": ["TaCl₅, tantalum pentachloride", "H₂O, water", "ZnEt₂, diethylzinc (DEZ)", "C₂H₆, ethane"], "series": [{"series": "on α-cristobalite SiO₂(101) with 4.9 single silanols per nm², at a grafted M–OH: ZnEt₂ binds at O–H and loses Et as C₂H₆", "what_changes": "the hydroxide or amide that is grafted beneath", "here": "Ta(OH)₄"}], "method": {"slab": "The slab was cut from the bulk crystal, with two sheets of tetrahedra. Its lowest layers are held at the bulk's places, and their cut bonds are capped with H. Its top was annealed with the learned potential PET-MAD-S 1.6, and r²SCAN+rVV10 then chose among several forms. The cell has r²SCAN+rVV10's own lattice constants. For this record DFT relaxed all but the 40 held atoms of the slab's 120 (TaSi₃₂H₁₉O₆₈), in a periodic cell of 12.86 by 12.86 Å at 99° (1.63 nm²) that is 27.5 Å high. Any DFT that went into making the slab beforehand, as for its lattice constants, was done in our DFT code, another plane-wave PAW code.", "dft": "Plane-wave PAW DFT in VASP 6.6.1, with a cutoff of 500 eV, the Γ point alone, Gaussian smearing of 0.01 eV and a dipole correction. Each gas is one molecule in a box, at the same cutoff. The PAW datasets are VASP's C_GW_new, H_GW, O_GW_new, Si, Ta_sv_GW and Zn_GW, whose projectors are applied in real space on slabs. Structures were converged on r²SCAN+rVV10's own forces, to 0.03 eV/Å unless a doubt says otherwise, by our optimiser, in which a learned potential only chooses the next point. Each energy is then a single point from a fresh start, with its total moment held at a whole number. Where a closed shell on a slab had orbitals that polarise easily, or a narrow gap, a start with opposed moments was tried too, and a triplet if that won, if the gap was narrow or, in r²SCAN+rVV10, if one atom had filled and empty levels close together. A molecule with a small gap was tried at other total moments. Other methods began from r²SCAN+rVV10's moments, and on a slab kept an open shell's total. The lowest state is given, and that search can miss a lower one. The values in HSE06-D3(BJ), rev-vdW-DF2 and RPBE are such single points on r²SCAN+rVV10's structures, and not those methods' own minima or saddles. RPBE has no dispersion term, so can put a state that dispersion binds, as it does a large adsorbed molecule, far too high. Short launches in RPBE start each run, seed its spins, and print the charges of r²SCAN+rVV10's orbitals, which they then hold still. Their energies and forces, of which VASP can warn, aren't used.", "search": "Paths were searched with the potential PET-MAD (PET-MAD-S 1.6, learned from r²SCAN without spin), with D3(BJ) added. From 8 choices of reacting atoms it relaxed 288 poses with the bonds half made, tried to climb from 35 of them to saddles, and drove the bonds from 20 other starts, and found 49 paths, repeats included. The choices were of these sorts: at an OH bonded to one Ta, with that group's own hydrogen; at an OH bonded to one Ta, with the proton of a neighbour, an OH bonded to one Ta. A second learned potential made 192 further searches for saddles and relaxed 200 poses of the adsorbed gas. 5 of the lowest paths were then tried in DFT. The record gives one that runs downhill from the gas if there is one, and otherwise the lowest, preferring those without side reactions. Each saddle has a negative curvature in DFT, and was followed down on both sides. A lower path, or another reaction altogether, may exist. Any barrier between the gas and the path's start wasn't searched for in DFT.", "clusters": "A value “on a cluster” is the slab's in HSE06-D3(BJ), plus the named method's less HSE06-D3(BJ)'s on C4H19O6SiTaZn, which is cut from each structure around the reacting atoms, with H on its 4 cut bonds. A gas is its own cluster. Those runs are PySCF's, all-electron and scalar-relativistic (X2C), with density fitting and no counterpoise correction. The functionals are in x2c-TZVPPall with added diffuse functions, and the VV10 and rVV10 terms are evaluated on densities that were converged without them. Whatever the cluster leaves out, such as most of a molecule's binding by dispersion, stays the hybrid's. As a test of the cut, the change from r²SCAN+rVV10 to HSE06-D3(BJ) in the barrier differs by 0.03 eV between cluster and slab, or 11% of that value. In six other cases, ωB97M-V's values on a cluster lay a mean 0.07 eV (6%) from its values on the whole slab in our DFT code, mostly binding more, and 0.19 eV (25%) for one adsorption.", "zero_point_terms": "They are harmonic, from the vibrations of 18 atoms at and around the reacting bonds, with all the others held. Each is for r²SCAN+rVV10's own states, and needn't suit a method whose value is between others. DFT's are from central differences of 0.03 Å, which soften the turning of an X–H, so that a free H₂'s or HF's reads up to about 200i cm⁻¹. "}, "known_errors": ["This sort of step missed our check against measurements. Against 4 measured apparent activation energies, of silanes with silica's OH and of water with Al–CH₃, with zero-point terms added, r²SCAN+rVV10 was off by 0.27 eV on average (31% of their mean size), and too low in 2. On the same structures the error was 0.26 eV (30%) in HSE06-D3(BJ), 0.28 eV (33%) in rev-vdW-DF2, 0.48 eV (56%) in RPBE. Of 5 differences over 0.3 eV between those cases, r²SCAN+rVV10 had the right sign in 3, and was off by 0.45 eV (55%) on average. One reference was measured in supercritical CO₂, and one is our slope through two measured rates. No barrier of a metal precursor, or on a nitride, was checked. As a rough test of energies, one molecule's ligand exchanges in r²SCAN+rVV10 released this share of a whole cycle's measured heat, which includes the film's condensation: 72% for Al₂O₃. These checks, and any counts of repeated searches, are from calculations in our DFT code, another code. On our DFT code's structures for 81 cases, VASP's barriers and energies differed from that code's by a mean 0.016 eV in r²SCAN+rVV10 (1.4% of their mean size), by 0.009 eV or less in HSE06-D3(BJ) and RPBE (under 1%), and by 0.031 eV in rev-vdW-DF2 (3%). In the 38 quickest of 64 cases that were repeated whole, r²SCAN+rVV10's values differed by a median 0.013 eV (1%). But three of those searches ended with another path or site, and had values up to fourfold, or 1.5 eV, apart.", "In 97 random steps of this kind, searched with one potential, a second search with twice the tries found a path more than 0.1 eV lower, or one with no barrier, in 16, where barriers averaged 0.9 eV. Three slower ones hadn't ended, and neither search can find a mechanism that wasn't among its routes.", "In our DFT code, a finer k-mesh moved barriers and reaction energies by under 0.01 eV on average (under 1%), and by 0.17 eV at most.", "Energies are electronic ones, extrapolated to no smearing, with no zero-point, thermal or entropy terms and no spin–orbit coupling. They hold for this slab and coverage, and the slab's size wasn't varied for this case."], "reacting_bonds": {"site_and_mechanism": "at an OH bonded to one Ta, with that group's own hydrogen", "bonds_to_form": ["H118–C130", "Zn121–O117"], "bonds_to_break": ["O117–H118", "Zn121–C130"]}, "outcome": "Two saddles were found on the path.", "values": [{"quantity": "barrier", "definition": "The energy of saddle 1 less that of the path's start. It's the path's largest rise from a minimum to a later saddle.", "eV": {"r²SCAN+rVV10": 0.24, "HSE06-D3(BJ)": 0.29, "rev-vdW-DF2": 0.26, "RPBE": 0.37, "ωB97M-V on a cluster": 0.38}, "agreement": "The slab's 3 methods with dispersion span 0.05 eV, or 21% of r²SCAN+rVV10's value.", "zero_point_term_to_add_eV": {"r²SCAN+rVV10": -0.1}}, {"quantity": "saddle's energy from the gas", "definition": "The energy of saddle 1 less that of the reactants apart. It's negative where the saddle lies below the gas's level.", "eV": {"r²SCAN+rVV10": -0.55, "HSE06-D3(BJ)": -0.47, "rev-vdW-DF2": -0.35, "RPBE": 0.91, "ωB97M-V on a cluster": -0.38}, "agreement": "The slab's 3 methods with dispersion agree on the sign, and span 0.20 eV, or 36% of r²SCAN+rVV10's value. RPBE, without dispersion, has the opposite sign to r²SCAN+rVV10.", "zero_point_term_to_add_eV": {"r²SCAN+rVV10": -0.06}}, {"quantity": "reverse barrier", "definition": "The energy of saddle 1 less that of intermediate 3. It's the largest such rise on the way back from the path's end. In RPBE, another of the path's saddles or minima gives a larger value, which is the one given.", "eV": {"r²SCAN+rVV10": 1.33, "HSE06-D3(BJ)": 1.33, "rev-vdW-DF2": 1.27, "RPBE": 1.67, "ωB97M-V on a cluster": 1.48}, "agreement": "The slab's 3 methods with dispersion span 0.06 eV, or 5% of r²SCAN+rVV10's value.", "zero_point_term_to_add_eV": {"r²SCAN+rVV10": -0.15}}, {"quantity": "largest rise", "definition": "Each method's own largest rise from one state to a later one, between the reactants and the products, among the states that it calculated. In r²SCAN+rVV10 it's from the path's start to saddle 1.", "eV": {"r²SCAN+rVV10": 0.24, "HSE06-D3(BJ)": 0.29, "rev-vdW-DF2": 0.26, "RPBE": 0.91, "ωB97M-V on a cluster": 0.38}, "agreement": "The slab's 3 methods with dispersion span 0.05 eV, or 21% of r²SCAN+rVV10's value.", "zero_point_term_to_add_eV": {"r²SCAN+rVV10": -0.1}}, {"quantity": "adsorption energy", "definition": "The energy of the path's start less that of the reactants apart. It's negative where the gas binds, before it reacts. Only places near the reacting sites were searched.", "eV": {"r²SCAN+rVV10": -0.79, "HSE06-D3(BJ)": -0.76, "rev-vdW-DF2": -0.61, "RPBE": 0.54, "ωB97M-V on a cluster": -0.76}, "agreement": "The slab's 3 methods with dispersion agree on the sign, and span 0.18 eV, or 23% of r²SCAN+rVV10's value. RPBE, without dispersion, has the opposite sign to r²SCAN+rVV10.", "zero_point_term_to_add_eV": {"r²SCAN+rVV10": 0.04}}, {"quantity": "reaction energy", "definition": "The energy of the products apart less that of the reactants apart. It's negative where the step releases energy. The surface after was relaxed from this path's end, and may not be in its lowest form.", "eV": {"r²SCAN+rVV10": -1.7, "HSE06-D3(BJ)": -1.67, "rev-vdW-DF2": -1.51, "RPBE": -1.01, "ωB97M-V on a cluster": -1.73}, "agreement": "The slab's 3 methods with dispersion agree on the sign, and span 0.19 eV, or 11% of r²SCAN+rVV10's value. RPBE, without dispersion, has the same sign as r²SCAN+rVV10.", "zero_point_term_to_add_eV": {"r²SCAN+rVV10": 0.06}}, {"quantity": "reaction energy to the lowest product found", "definition": "The same equation's energy, to the lowest product of a separate search over sites and conformers, which a learned potential proposed and DFT relaxed. No path to that product was calculated. This case's series take this value. Its route or site, before it relaxed: at an OH on Ta, with the proton of a neighbour, an OH bonded to one Si and one Ta, with the protons on and beside the graft free to move. In it O103 is bonded to Si81 and Ta110; O111 is bonded to H113 and Ta110; H113 is bonded to O111; O114 is bonded to H116, Zn121 and Ta110; H116 is bonded to O114; O117 is bonded to H118, Zn121 and Ta110; H118 is bonded to O117; O119 is bonded to H120 and Ta110; H120 is bonded to O119; Zn121 is bonded to C123, O117 and O114.", "eV": {"r²SCAN+rVV10": -2.21, "HSE06-D3(BJ)": -2.17, "rev-vdW-DF2": -1.99, "RPBE": -1.37}, "agreement": "The slab's 3 methods with dispersion agree on the sign, and span 0.22 eV, or 10% of r²SCAN+rVV10's value. RPBE, without dispersion, has the same sign as r²SCAN+rVV10."}, {"quantity": "reaction energy before anything leaves", "definition": "The energy of the path's end less that of the reactants apart.", "eV": {"r²SCAN+rVV10": -1.88, "HSE06-D3(BJ)": -1.8, "rev-vdW-DF2": -1.62, "RPBE": -0.77, "ωB97M-V on a cluster": -1.86}, "agreement": "The slab's 3 methods with dispersion agree on the sign, and span 0.26 eV, or 14% of r²SCAN+rVV10's value. RPBE, without dispersion, has the same sign as r²SCAN+rVV10.", "zero_point_term_to_add_eV": {"r²SCAN+rVV10": 0.08}}, {"quantity": "desorption energy of what leaves", "definition": "The energy of the products apart less that of the path's end. It includes the surface's relaxation afterwards, and no barrier to it was searched for.", "eV": {"r²SCAN+rVV10": 0.18, "HSE06-D3(BJ)": 0.13, "rev-vdW-DF2": 0.11, "RPBE": -0.25, "ωB97M-V on a cluster": 0.14}, "agreement": "The slab's 3 methods with dispersion agree on the sign, and span 0.07 eV, or 39% of r²SCAN+rVV10's value. RPBE, without dispersion, has the opposite sign to r²SCAN+rVV10.", "zero_point_term_to_add_eV": {"r²SCAN+rVV10": -0.02}}], "rate_constants": {"about": "log₁₀ of rates in s⁻¹ over one saddle at one site, by harmonic transition-state theory. Each takes its method's energies, and r²SCAN+rVV10's quantum vibrations of the atoms that the zero-point terms cover, with those under 50 cm⁻¹ raised to that. The spread is that of the methods with dispersion. It isn't the whole error, since tunnelling, other paths, anharmonic motion and the other atoms' entropy are left out. None is given where a barrier is too low for the theory, or from a molecule that the method binds by under 3kT. They haven't been checked against measurements, and aren't rates of growth or etching.", "tables": [{"of": "From the gas over saddle 1. It's for a free site and an ideal gas at 1 Torr, and holds while adsorbed molecules mostly desorb again. None is given where they would mostly fill the site.", "rates": [{"celsius": 200, "log10_per_second": {"r²SCAN+rVV10": null, "HSE06-D3(BJ)": null, "rev-vdW-DF2": 3.8, "RPBE": -9.5, "ωB97M-V on a cluster": 4.2}}, {"celsius": 300, "log10_per_second": {"r²SCAN+rVV10": null, "HSE06-D3(BJ)": 4.2, "rev-vdW-DF2": 3.1, "RPBE": -7.9, "ωB97M-V on a cluster": 3.4}}, {"celsius": 400, "log10_per_second": {"r²SCAN+rVV10": 4.2, "HSE06-D3(BJ)": 3.6, "rev-vdW-DF2": 2.7, "RPBE": -6.7, "ωB97M-V on a cluster": 2.9}, "spread_in_decades": 1.5}]}, {"of": "From the path's start over saddle 1. The molecule can desorb instead, so this doesn't rank gases by how readily they react.", "rates": [{"celsius": 100, "log10_per_second": {"r²SCAN+rVV10": 10.2, "HSE06-D3(BJ)": 9.6, "rev-vdW-DF2": 10.0, "RPBE": null, "ωB97M-V on a cluster": 8.3}, "spread_in_decades": 1.9}, {"celsius": 200, "log10_per_second": {"r²SCAN+rVV10": 10.6, "HSE06-D3(BJ)": 10.1, "rev-vdW-DF2": 10.5, "RPBE": null, "ωB97M-V on a cluster": 9.2}, "spread_in_decades": 1.4}, {"celsius": 300, "log10_per_second": {"r²SCAN+rVV10": 10.9, "HSE06-D3(BJ)": 10.5, "rev-vdW-DF2": 10.8, "RPBE": null, "ωB97M-V on a cluster": 9.7}, "spread_in_decades": 1.2}, {"celsius": 400, "log10_per_second": {"r²SCAN+rVV10": 11.1, "HSE06-D3(BJ)": 10.7, "rev-vdW-DF2": 11.0, "RPBE": null, "ωB97M-V on a cluster": 10.0}, "spread_in_decades": 1.1}]}, {"of": "Backwards from intermediate 3 over saddle 1. The molecule can desorb instead, so this doesn't rank gases by how readily they react.", "rates": [{"celsius": 100, "log10_per_second": {"r²SCAN+rVV10": -4.5, "HSE06-D3(BJ)": -4.5, "rev-vdW-DF2": null, "RPBE": null, "ωB97M-V on a cluster": -6.6}}, {"celsius": 200, "log10_per_second": {"r²SCAN+rVV10": -1.2, "HSE06-D3(BJ)": null, "rev-vdW-DF2": null, "RPBE": null, "ωB97M-V on a cluster": null}}, {"celsius": 300, "log10_per_second": {"r²SCAN+rVV10": 1.0, "HSE06-D3(BJ)": null, "rev-vdW-DF2": null, "RPBE": null, "ωB97M-V on a cluster": null}}]}]}, "notes": ["Where two minima follow each other on the path, the saddle between them wasn't located. They can differ in conformation or in bonding.", "In the search for the lowest product the protons around the graft could move. So its bridging O usually keeps an H, with a neighbouring group having lost one instead, and the graft can gain a further bond to the surface. The equation shows neither.", "HSE06-D3(BJ)'s exact exchange is on VASP's coarser grid (PRECFOCK = Fast). "], "states": {"about": "All of these are r²SCAN+rVV10's, unless a key names another method. An atom's number is its place in the cell, and a bonded neighbour is any atom within about 1.3 times the sum of the covalent radii, which at a saddle can be a mere contact. Energies count from the surface before the step, with any arriving gas far away. An imaginary wavenumber is from DFT's curvature along a direction that the optimiser's model gave, so its size is roughly a lower limit. Stiff vibrations are the harmonic ones above 1300 cm⁻¹, of the atoms around the reacting bonds alone. A slab's gap and edges are those of the whole thin slab at its k-points, surface states and underside included, so they aren't the material's own. Where a molecule has no bound empty level, its LUMO is a state of its box. The dipole is the whole cell's, and is positive where its positive end is on top. Bader's charges are from VASP's smooth valence density, in basins that critic2 found, and in tests lay up to 0.23 e from those of our DFT code (about 6% of Si's, and 10% of H's). ", "in_order": [{"state": "the surface before the step", "is": "a minimum", "lengths_Å": {"O117–H118": 0.96}, "stiff_vibrations_per_cm": [3841], "bonded_neighbours_Å": {"O117": "H118 0.96, Ta110 1.88", "H118": "O117 0.96"}, "bader_charges_e": {"O117": -1.23, "H118": 0.69}, "gap_eV": {"r²SCAN+rVV10": 5.74, "HSE06-D3(BJ)": 6.97}, "band_edges_from_the_vacuum_eV": {"r²SCAN+rVV10": {"highest_filled": -7.53, "lowest_empty": -1.79}, "HSE06-D3(BJ)": {"highest_filled": -8.42, "lowest_empty": -1.46}}, "dipole_e_Å": 0.16}, {"state": "the arriving gas", "is": "a molecule of ZnC₄H₁₀", "lengths_Å": {"Zn121–C130": 1.93}, "bonded_neighbours_Å": {"Zn121": "C123 1.93, C130 1.93", "C130": "H135 1.10, H134 1.10, C129 1.53, Zn121 1.93"}, "bader_charges_e": {"Zn121": 0.74, "C130": -0.28}, "homo_lumo_gap_eV": {"r²SCAN+rVV10": 5.14, "HSE06-D3(BJ)": 5.56}}, {"state": "the path's start", "is": "a minimum", "energy_eV": -0.79, "lengths_Å": {"H118–C130": 2.16, "Zn121–O117": 3.59, "O117–H118": 0.97, "Zn121–C130": 1.96}, "bonded_neighbours_Å": {"O117": "H118 0.97, Ta110 1.87", "H118": "O117 0.97", "Zn121": "C123 1.94, C130 1.96", "C130": "H135 1.10, H134 1.10, C129 1.53, Zn121 1.96"}, "bader_charges_e": {"O117": -1.23, "H118": 0.7, "Zn121": 0.81, "C130": -0.32, "sum over the atoms from the gas": 0.03}, "gap_eV": {"r²SCAN+rVV10": 3.45, "HSE06-D3(BJ)": 4.29}, "dipole_e_Å": 0.04}, {"state": "saddle 1", "is": "a saddle", "energy_eV": -0.55, "lengths_Å": {"H118–C130": 1.48, "Zn121–O117": 3.04, "O117–H118": 1.17, "Zn121–C130": 2.1}, "angles_deg": {"O117–H118–C130": 161, "Zn121–C130–H118": 71, "H118–O117–Zn121": 32, "C130–Zn121–O117": 58}, "imaginary_wavenumber_per_cm": 826, "bonded_neighbours_Å": {"O117": "H118 1.17, Ta110 1.81", "H118": "O117 1.17", "Zn121": "C123 1.95, C130 2.10, O114 2.06", "C130": "H134 1.10, H135 1.11, C129 1.53, Zn121 2.10"}, "bader_charges_e": {"O117": -1.1, "H118": 0.51, "Zn121": 0.93, "C130": -0.4}, "gap_eV": {"r²SCAN+rVV10": 3.78, "HSE06-D3(BJ)": 4.65}, "dipole_e_Å": 0.14, "other_bonds_since_the_reactants": "O114–Zn121 formed"}, {"state": "intermediate 1", "is": "a minimum", "energy_eV": -1.65, "lengths_Å": {"H118–C130": 1.09, "Zn121–O117": 3.99, "O117–H118": 2.44, "Zn121–C130": 3.1}, "other_bonds_since_the_reactants": "O114–Zn121 formed"}, {"state": "intermediate 2", "is": "a minimum", "energy_eV": -1.65, "lengths_Å": {"H118–C130": 1.09, "Zn121–O117": 3.95, "O117–H118": 2.52, "Zn121–C130": 3.35}, "bonded_neighbours_Å": {"O117": "Ta110 1.73", "H118": "C130 1.09", "Zn121": "O114 1.85, C123 1.91", "C130": "H118 1.09, H134 1.09, H135 1.10, C129 1.52"}, "bader_charges_e": {"O117": -0.97, "H118": -0.03, "Zn121": 0.98, "C130": 0.14}, "gap_eV": {"r²SCAN+rVV10": 5.15, "HSE06-D3(BJ)": 6.04}, "dipole_e_Å": 0.07, "other_bonds_since_the_reactants": "O114–Zn121 formed"}, {"state": "saddle 2", "is": "a saddle", "energy_eV": -1.59, "lengths_Å": {"H118–C130": 1.1, "Zn121–O117": 3.27, "O117–H118": 2.53, "Zn121–C130": 2.91}, "angles_deg": {"O117–H118–C130": 122, "Zn121–C130–H118": 64, "H118–O117–Zn121": 52, "C130–Zn121–O117": 63}, "bonded_neighbours_Å": {"O117": "Ta110 1.73", "H118": "C130 1.10", "Zn121": "O114 1.84, C123 1.91", "C130": "H134 1.09, H118 1.10, H135 1.10, C129 1.52"}, "bader_charges_e": {"O117": -1.0, "H118": 0.02, "Zn121": 0.96, "C130": 0.03}, "gap_eV": {"r²SCAN+rVV10": 5.31, "HSE06-D3(BJ)": 6.16}, "dipole_e_Å": 0.2, "other_bonds_since_the_reactants": "O114–Zn121 formed"}, {"state": "intermediate 3", "is": "a minimum", "energy_eV": -1.88, "lengths_Å": {"H118–C130": 1.1, "Zn121–O117": 1.98, "O117–H118": 2.9, "Zn121–C130": 2.89}, "bonded_neighbours_Å": {"O117": "Ta110 1.80, Zn121 1.98", "H118": "C130 1.10", "Zn121": "C123 1.94, O117 1.98, O114 2.05", "C130": "H134 1.09, H118 1.10, H135 1.10, C129 1.52"}, "bader_charges_e": {"O117": -1.08, "H118": 0.0, "Zn121": 1.0, "C130": 0.03}, "gap_eV": {"r²SCAN+rVV10": 4.36, "HSE06-D3(BJ)": 5.27}, "dipole_e_Å": 0.13, "other_bonds_since_the_reactants": "O114–Zn121 formed"}, {"state": "the path's end", "is": "a minimum", "energy_eV": -1.88, "lengths_Å": {"H118–C130": 1.1, "Zn121–O117": 2.0, "O117–H118": 2.88, "Zn121–C130": 2.95}, "bonded_neighbours_Å": {"O117": "Ta110 1.79, Zn121 2.00", "H118": "C130 1.10", "Zn121": "C123 1.93, O117 2.00, O114 2.02", "C130": "H134 1.09, H118 1.10, H135 1.10, C129 1.52"}, "bader_charges_e": {"O117": -1.08, "H118": -0.02, "Zn121": 1.0, "C130": 0.02}, "gap_eV": {"r²SCAN+rVV10": 4.37, "HSE06-D3(BJ)": 5.27}, "dipole_e_Å": 0.12, "other_bonds_since_the_reactants": "O114–Zn121 formed"}, {"state": "the surface after the step", "is": "a minimum", "lengths_Å": {"Zn121–O117": 2.05}, "bonded_neighbours_Å": {"O117": "Ta110 1.78, Zn121 2.05", "Zn121": "C123 1.93, O114 1.95, O117 2.05"}, "bader_charges_e": {"O117": -1.07, "Zn121": 1.0}, "gap_eV": {"r²SCAN+rVV10": 4.5, "HSE06-D3(BJ)": 5.38}, "band_edges_from_the_vacuum_eV": {"r²SCAN+rVV10": {"highest_filled": -6.36, "lowest_empty": -1.85}, "HSE06-D3(BJ)": {"highest_filled": -6.88, "lowest_empty": -1.5}}, "dipole_e_Å": 0.18, "other_bonds_since_the_reactants": "O114–Zn121 formed"}, {"state": "the leaving gas", "is": "a molecule of C₂H₆", "lengths_Å": {"H118–C130": 1.09}, "bonded_neighbours_Å": {"H118": "C130 1.09", "C130": "H118 1.09, H135 1.09, H134 1.09, C129 1.52"}, "bader_charges_e": {"H118": -0.03, "C130": 0.11}, "homo_lumo_gap_eV": {"r²SCAN+rVV10": 8.33, "HSE06-D3(BJ)": 8.75}}]}, "structures": {"about": "Positions in Å of the reacting groups and the atoms that hold them, with the vacuum along +z. The slab is periodic in its plane, so two bonded atoms may be printed a cell apart. The minima and saddles are r²SCAN+rVV10's.", "the path's start": "Ta110 2.60 11.18 15.49; O114 3.11 9.36 15.21; O117 1.25 10.82 16.73; H118 0.83 9.94 16.79; Zn121 1.54 7.36 15.81; C122 2.71 4.75 16.30; C123 2.98 6.07 15.58; H124 3.53 4.02 16.15; H125 2.59 4.88 17.38; H126 1.80 4.26 15.94; H127 3.11 5.89 14.51; H128 3.92 6.51 15.93; C129 -1.00 8.91 15.27; C130 -0.20 8.11 16.31; H131 -1.08 8.38 14.33; H132 -2.02 9.13 15.61; H133 -0.54 9.88 15.04; H134 -0.22 8.62 17.29; H135 -0.75 7.18 16.53", "saddle 1": "Ta110 2.59 11.17 15.48; O114 3.08 9.28 15.06; O117 1.35 10.54 16.63; H118 0.98 9.43 16.48; Zn121 2.02 7.68 15.81; C122 2.32 4.77 16.14; C123 3.10 6.06 15.91; H124 2.97 3.90 16.31; H125 1.64 4.83 16.99; H126 1.71 4.52 15.26; H127 3.70 5.98 15.00; H128 3.82 6.20 16.72; C129 -0.90 8.92 15.31; C130 0.07 8.27 16.30; H131 -0.63 8.69 14.28; H132 -1.93 8.57 15.47; H133 -0.90 10.01 15.41; H134 -0.24 8.44 17.34; H135 -0.02 7.17 16.20", "saddle 2": "Ta110 2.59 11.29 15.58; O114 3.21 9.33 15.14; O117 1.52 10.74 16.83; H118 0.41 8.47 16.90; Zn121 2.85 7.84 16.16; C122 1.74 5.32 17.16; C123 2.99 6.19 17.13; H124 1.94 4.37 17.65; H125 0.92 5.80 17.71; H126 1.36 5.10 16.15; H127 3.82 5.66 16.65; H128 3.33 6.43 18.14; C129 -1.04 8.98 15.37; C130 -0.05 8.02 16.01; H131 -0.57 9.94 15.14; H132 -1.43 8.57 14.44; H133 -1.88 9.18 16.03; H134 -0.51 7.07 16.29; H135 0.73 7.76 15.28", "the path's end": "Ta110 2.72 11.29 15.52; O114 3.28 9.36 15.28; O117 1.69 10.65 16.84; H118 -0.08 8.40 17.15; Zn121 2.45 8.81 17.04; C122 1.59 6.66 18.84; C123 2.81 7.42 18.33; H124 1.87 5.90 19.58; H125 0.86 7.32 19.31; H126 1.07 6.13 18.02; H127 3.53 6.74 17.88; H128 3.33 7.89 19.17; C129 -1.04 8.97 15.29; C130 -0.24 8.00 16.15; H131 -0.52 9.93 15.20; H132 -1.18 8.58 14.28; H133 -2.02 9.16 15.72; H134 -0.75 7.04 16.27; H135 0.73 7.77 15.68"}, "run_times": ["search for the lowest product with the learned potential PET-MAD and D3(BJ), 6 runs (118 to 135 atoms): 311 to 908 s each on 16 vCPUs (AMD EPYC, Intel Xeon).", "first guesses at the step's saddles with the learned potential PET-MAD and D3(BJ), 6 runs (118 to 135 atoms): 310 to 656 s each on 16 vCPUs (AMD EPYC, Intel Xeon).", "relaxations with a learned potential, and not DFT, 7 runs (116 to 135 atoms): 25 to 79 s each on one shared H100.", "checks of the proposed structures with the learned potential PET-MAD and D3(BJ), 7 runs (118 to 135 atoms): 32 to 293 s each on 8 vCPUs (AMD EPYC, Intel Xeon).", "search for the step's paths with the learned potential PET-MAD and D3(BJ) (135 atoms): 5,605 s on 16 vCPUs (Intel Xeon).", "searches for saddles and their ends with a learned potential, and not DFT, 3 runs (135 atoms): 54 to 199 s each on one shared H100.", "relaxations with the learned potential PET-MAD and D3(BJ), 2 runs (127 atoms): 74 to 172 s each on 16 vCPUs (Intel Xeon).", "single points of a molecule or a capped cluster in HSE06-D3(BJ), ωB97M-V, r²SCAN+rVV10, in a triple-zeta basis, in PySCF, 3 runs (8 to 17 atoms): 20 to 173 s each on 8 vCPUs (AMD EPYC, Intel Xeon).", "single points of a molecule or a capped cluster in HSE06-D3(BJ), ωB97M-V, r²SCAN+rVV10, in a triple-zeta basis, in PySCF, 7 runs (24 to 32 atoms): 203 to 470 s each on 16 vCPUs (AMD EPYC, Intel Xeon)."]}